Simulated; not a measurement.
{"formula": "VPd6Te", "space_group": "P4/mmm", "property": "relaxed structure and formation energy", "method": {"name": "r²SCAN", "program": "dft", "known_error": "On magnetic metals in our tests, it missed measured formation enthalpies by 0.08 eV per atom and volumes by 2% on average. Its competing phases and elements may have used any of our builds. Put on one zero, their energies agreed within 0.13 meV per atom in nine of ten, but about one magnetic run in fifty ended in another state."}, "notes": ["A learned potential took the relaxation's first steps, and DFT finished it. No distortion of lower symmetry was looked for, except any that an order of spins or orbitals brings, so the crystal may be unstable against one.", "The values with spin–orbit coupling rest on a further run, with no atom moved and the spins started along c. All the others leave it out.", "The hull is built from a list of measured and predicted phases of these elements, in the same method. Most of those were relaxed by a learned potential and then loosely by DFT, which in a few left the potential's cell as it was.", "In our tests the cohesive energies of 22 transition metals missed by 0.4 eV per atom on average, and a compound carries its elements' errors in proportion.", "The states at the Fermi level are averaged over about 0.1 eV.", "A label such as Pd1 counts that element's sites, in the structure's order.", "Our list of phases has no other structure of this formula, so none was compared.", "r²SCAN can give a metal moments that are too large, or that the real one lacks, and can choose the wrong order."], "caution": "Some of these results are doubtful; see the notes after them.", "values": {"formation_energy_eV_per_atom": -0.231, "energy_above_hull_meV_per_atom": 54, "cohesive_energy_eV_per_atom": 4.17, "band_gap_eV": 0.0, "states_at_fermi_level_per_eV_per_atom": 0.74, "unenhanced_sommerfeld_coefficient_mJ_per_K2_per_mol_of_atoms": 1.74, "density_g_per_cm3": 10.82, "volume_Å3_per_atom": 15.67, "magnetic_order": "antiferromagnetic", "kind_of_order_is_decided_in_this_method": false, "net_moment_μB_per_formula_unit": 0.0, "formation_energy_with_spin_orbit_eV_per_atom": -0.226, "band_gap_with_spin_orbit_eV": 0.0, "states_at_fermi_level_with_spin_orbit_per_eV_per_atom": 0.74, "dimensions_of_bonding": 3, "is_polar": false, "nearest_neighbours_Å": {"Pd–Pd": 2.72, "V–Pd": 2.72, "Pd–Te": 2.8}, "neighbours": {"V": "12 Pd (8 at 2.72 and 4 at 2.80 Å) [cuboctahedron]", "Pd1": "8 Pd at 2.72 Å and 4 V at 2.80 Å [cuboctahedron]", "Pd2": "4 Te at 2.80 Å and 8 Pd at 2.91 Å", "Pd3": "2 V at 2.72 Å, 8 Pd (2 at 2.72, 4 at 2.80 and 2 at 2.91 Å) and 2 Te at 2.91 Å", "Te": "12 Pd (4 at 2.80 and 8 at 2.91 Å) [TePd₁₂ cuboctahedron]"}, "shortest_distances_of_other_pairs_Å": {"V–V": 3.96}, "lowest_mixture_of_other_formulas": [{"formula": "VPd5", "space_group": "Cmmm", "share_of_atoms": 0.562, "formation_energy_eV_per_atom": -0.224, "structure_is_from": "Alexandria"}, {"formula": "Pd3Te2", "space_group": "R32", "share_of_atoms": 0.312, "formation_energy_eV_per_atom": -0.398, "structure_is_from": "OQMD"}, {"formula": "VPd3", "space_group": "I4/mmm", "share_of_atoms": 0.125, "formation_energy_eV_per_atom": -0.278, "structure_is_from": "the Materials Project"}], "energy_above_that_mixture_meV_per_atom": 54}, "structure": {"cell": {"a": 3.959, "c": 7.997}, "sites": [["V", "1a", 0, 0, 0], ["Pd", "1c", 0.5, 0.5, 0], ["Pd", "1d", 0.5, 0.5, 0.5], ["Pd", "4i", 0, 0.5, 0.2336], ["Te", "1b", 0, 0, 0.5]], "relaxed_in": "r²SCAN", "before_relaxation": {"source": "a calculated one from the Alexandria database", "space_group": "P4/mmm", "cell": {"a": 3.981, "c": 8.061}, "sites": [["V", "1a", 0, 0, 0], ["Pd", "1c", 0.5, 0.5, 0], ["Pd", "1d", 0.5, 0.5, 0.5], ["Pd", "4i", 0, 0.5, 0.229], ["Te", "1b", 0, 0, 0.5]]}}, "notes_on_the_results": {"notes": ["Through its 4 Te, Pd2 shares edges with 12 Pd, and corners with 20 Pd (Pd–Te–Pd 119 to 180°). Through its 2 Te, Pd3 shares edges with 3 Pd, and corners with 16 Pd (Pd–Te–Pd 58 to 180°). That count leaves out V.", "The formation energy is relative to bcc V, fcc Pd (ferromagnetic in r²SCAN, unlike the real metal; the moments lower that metal by about 10 meV per Pd atom) and trigonal Te.", "The magnetic order is undecided, since the lowest states are too close to rank with confidence."]}, "run_times": {"relaxation_and_ground_state": ["The learned potential PET-OMat, first guess at the structure, which DFT may not use (8 atoms): 7 s on 4 vCPUs (Intel Xeon).", "r²SCAN single point, 10 runs: from 10 s (8 atoms, 294 k-points, light settings) to 52 s (8 atoms, 784 k-points, spin-polarised) on 4 vCPUs (AMD EPYC), summing to 4.3 min.", "r²SCAN single point, 5 runs (spin-polarised): from 13 s (16 atoms, 150 k-points, light settings) to 29 s (32 atoms, 98 k-points, light settings) on 16 vCPUs (AMD EPYC), summing to 1.7 min.", "r²SCAN relaxation (8 atoms, 294 k-points, spin-polarised, 6 steps): 17 s on 16 vCPUs (AMD EPYC).", "r²SCAN single point with band energies (16 atoms, 392 k-points, bands at 108 k-points, spin-polarised): 40 s on 16 vCPUs (AMD EPYC).", "r²SCAN single point with density of states (16 atoms, 72 k-points, 576-point k-mesh for the density of states, spin-polarised): 27 s on 16 vCPUs (AMD EPYC).", "r²SCAN+SOC single point with density of states (16 atoms, 72 k-points, 576-point k-mesh for the density of states): 72 s on 16 vCPUs (AMD EPYC).", "Together these used 86 vCPU-minutes."]}}